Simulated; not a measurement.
{"formula": "Bi4GeS7", "space_group": "P-3m1", "property": "band gap", "method": {"name": "HSE06, without phonons or spin–orbit coupling, but for the values that name the coupling", "program": "dft", "known_error": "In our tests on 56 compounds of Tl, Pb or Bi, HSE06 without spin–orbit coupling missed the measured gap by 0.5 eV on average, and was usually too wide."}, "notes": ["The change that spin–orbit coupling makes to the gap is from HSE06 made self-consistent with it.", "The gap with the coupling is the one to compare with measurement.", "In our tests on 16 gaps under 4 eV, HSE06 with the coupling was 0.2 eV narrower than measured on average, and it can be 1 eV narrower in an ionic crystal.", "The remaining notes are on the crystal's structure and ground state.", "The ground state's two gaps alone don't show whether spin–orbit coupling has inverted the bands."], "structure": {"cell": {"a": 3.984, "c": 21.875}, "sites": [["Bi", "2d", "1/3", "2/3", 0.1546], ["Bi", "2d", "1/3", "2/3", 0.4142], ["Ge", "1a", 0, 0, 0], ["S", "1b", 0, 0, 0.5], ["S", "2c", 0, 0, 0.2208], ["S", "2d", "1/3", "2/3", 0.652], ["S", "2d", "1/3", "2/3", 0.9321]], "relaxed_in": "r²SCAN+rVV10", "starting_structure": "a calculated one, made by putting other elements into a structure from the Materials Project or the Crystallography Open Database and relaxing it with the learned potential PET-OMat"}, "values": {"band_gap_eV": 1.26, "gap_type": "direct", "valence_top_at": "A", "conduction_bottom_at": "A", "least_direct_gap_eV": 1.26, "band_gap_with_spin_orbit_eV": 0.67, "least_direct_gap_with_spin_orbit_eV": 0.67}, "ground_state": {"method": "r²SCAN+rVV10", "program": "dft", "energy_above_hull_meV_per_atom": 55, "band_gap_eV": 0.96, "band_gap_with_spin_orbit_eV": 0.43, "magnetic_order": "none"}, "run_times": {"this_property": ["HSE06 single point with band energies, 2 runs (12 atoms): 23 s (36 k-points, bands at 5 k-points) and 37 s (98 k-points, bands at 6 k-points) on 16 vCPUs (AMD EPYC).", "HSE06+SOC single point with band energies (12 atoms, 36 k-points, bands at 2 k-points): 94 s on 32 vCPUs (AMD EPYC).", "Together these used 66 vCPU-minutes."]}}